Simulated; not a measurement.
{"formula": "CaAuGa", "space_group": "P-6m2", "property": "relaxed structure and formation energy", "method": {"name": "r²SCAN", "program": "our DFT code", "known_error": "On alloys and other crystals with few anions or none in our tests, it missed measured formation enthalpies by 0.05 eV per atom and volumes by 1.5% on average. Its competing phases and elements may have used any of our builds. Put on one zero, their energies agreed within 0.13 meV per atom in nine of ten, but about one magnetic run in fifty ended in another state."}, "notes": ["A learned potential took the relaxation's first steps, and DFT finished it. No distortion of lower symmetry was looked for, except any that an order of spins or orbitals brings, so the crystal may be unstable against one.", "The values with spin–orbit coupling rest on a further run, with no atom moved. All the others leave it out. In our tests on six compounds, our DFT code and VASP differed by 0.01 eV per atom on average in the coupling's effect on the formation energy.", "The hull is built from a list of measured and predicted phases of these elements, in the same method. Most of those were relaxed by a learned potential and then loosely by DFT, which in a few left the potential's cell as it was.", "In our tests the cohesive energies of 22 transition metals missed by 0.4 eV per atom on average, and a compound carries its elements' errors in proportion.", "The states at the Fermi level are averaged over about 0.1 eV.", "The formation energy is relative to fcc Ca, fcc Au and α-Ga."], "structure": {"cell": {"a": 4.509, "c": 3.72}, "sites": [["Ca", "1a", 0, 0, 0], ["Au", "1d", "1/3", "2/3", 0.5], ["Ga", "1f", "2/3", "1/3", 0.5]], "relaxed_in": "r²SCAN", "before_relaxation": {"source": "a calculated one from the Alexandria database", "space_group": "P-6m2", "cell": {"a": 4.567, "c": 3.716}, "sites": [["Ca", "1a", 0, 0, 0], ["Au", "1d", "1/3", "2/3", 0.5], ["Ga", "1f", "2/3", "1/3", 0.5]]}}, "values": {"formation_energy_eV_per_atom": -0.746, "energy_above_hull_meV_per_atom": 30, "cohesive_energy_eV_per_atom": 3.53, "band_gap_eV": 0.0, "states_at_fermi_level_per_eV_per_atom": 0.42, "unenhanced_sommerfeld_coefficient_mJ_per_K2_per_mol_of_atoms": 0.98, "density_g_per_cm3": 7.78, "volume_Å3_per_atom": 21.83, "magnetic_order": "none", "formation_energy_with_spin_orbit_eV_per_atom": -0.762, "band_gap_with_spin_orbit_eV": 0.0, "states_at_fermi_level_with_spin_orbit_per_eV_per_atom": 0.42, "dimensions_of_bonding": 3, "is_polar": false, "nearest_neighbours_Å": {"Au–Ga": 2.6, "Ca–Au": 3.2}, "neighbours": {"Ca": "6 Au at 3.20 Å, 6 Ga at 3.20 Å and 2 Ca at 3.72 Å", "Au": "3 Ga at 2.60 Å and 6 Ca at 3.20 Å", "Ga": "3 Au at 2.60 Å and 6 Ca at 3.20 Å"}, "shortest_distances_of_other_pairs_Å": {"Au–Au": 3.72, "Ga–Ga": 3.72}, "lowest_mixture_of_other_formulas": [{"formula": "Ca5Au6Ga4", "space_group": "Cm", "share_of_atoms": 0.714, "formation_energy_eV_per_atom": -0.773, "structure_is_by_analogy": true}, {"formula": "Ca2AuGa3", "space_group": "Cm", "share_of_atoms": 0.286, "formation_energy_eV_per_atom": -0.683, "structure_is_by_analogy": true}], "energy_above_that_mixture_meV_per_atom": 1}, "measured": ["Measured on CaGaAu (Pnma): volume 21.31 Å³/atom (diffraction)."], "notes_on_the_results": {"notes": ["The crystal lies 30 meV per atom above another structure of this formula, one built by analogy with a form of AcAuGa, in space group Imm2. That structure has a formation energy of −0.776 eV per atom and 21.4 Å³ per atom, and is listed with 6 atoms in its primitive cell. On its own mesh of k-points, that structure's gap is zero in r²SCAN.", "Another structure of this formula, a measured one (COD 1510615) in space group Pnma, lies 23 meV per atom below the crystal.", "No lower state came from starting with parallel or opposed spins."]}, "run_times": {"relaxation_and_ground_state": ["The learned potential PET-MAD, first guess at the structure, which DFT may not use (3 atoms): 10 s on 4 vCPUs (AMD EPYC).", "Our DFT code, r²SCAN single point, 9 runs: from 7 s (3 atoms, 768 k-points, light settings) to 34 s (6 atoms, 384 k-points, spin-polarised, light settings) on 4 vCPUs (Intel Xeon), summing to 2.5 min.", "Our DFT code, r²SCAN relaxation (3 atoms, 810 k-points, 6 steps): 13 s on 4 vCPUs (Intel Xeon).", "Our DFT code, r²SCAN relaxation (3 atoms, 4,050 k-points, 6 steps): 23 s on 16 vCPUs (Intel Xeon).", "Our DFT code, r²SCAN single point with band energies (3 atoms, 891 k-points, bands at 282 k-points): 19 s on 4 vCPUs (Intel Xeon).", "Our DFT code, r²SCAN single point with density of states (3 atoms, 2,704 k-points): 20 s on 4 vCPUs (Intel Xeon).", "Our DFT code, r²SCAN+SOC single point with density of states (3 atoms, 2,704 k-points): 21 s on 16 vCPUs (Intel Xeon).", "Together these used 26 vCPU-minutes."]}}